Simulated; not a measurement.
{"formula": "K4Sc3US8", "space_group": "R-3m", "property": "orbital make-up of the electronic states", "method": {"name": "r²SCAN, with Löwdin's projections of the states", "program": "our DFT code", "known_error": "In our tests on 61 crystals, our DFT code and VASP agreed within 0.05 eV on a centre and 1 point on a share nine times in ten, but another choice of orbitals often changes a share by 10 to 60% of itself, and typically moves a centre by 0.1 eV, or by 0.3 for an early metal's d and 0.7 for a metal's p."}, "notes": ["Our DFT code projects the states on free atoms' orbitals, made orthogonal by Löwdin's method, and our own script averages over energy, so counts and shares are approximate.", "A shell's centre is the mean energy of the middle 80% of its filled states, over all its element's atoms, and its marks are the means around their 10% and 90% points. Its count includes its share of the bonds, so a formally empty shell has one too.", "Energies are from the Fermi level, and states are counted down to −12 eV, or −17 for K 3p, Sc 3d, U 6d and S 3p. A shell may have gaps between its marks, so its centre is a mean and needn't be a level. Weight in a distant band can pull a mark far out, and the centre too.", "In reality the 5f states of U are much changed by spin–orbit coupling and by correlation, which are left out, so their figures are only a rough guide.", "Densities of states are of both spins, and are converged to about 5%, except beside narrow peaks and in dips. Those at the Fermi level are averaged over about 0.1 eV, so beside a steep edge they take in its tail.", "The empty d shell of K isn't projected on, though those of Ca, Sr and Ba are. So the other atoms' figures take in part of that weight, and can read up to about a fifth higher than they would beside one of those three.", "The rest of the states lies in shells that aren't named, such as most elements' outer s, or in no orbital, as between the atoms. Most metals' empty p shells aren't projected on, so their neighbours' counts and shares take in part of that weight.", "The d shells of Sc and U are wide enough to take in part of the neighbours' states, so their weight in the filled states and at the Fermi level can be too high.", "The remaining notes are on the crystal's structure and ground state.", "A partly filled 5f shell has several states in r²SCAN, and a calculation can end in one that is up to 0.1 eV per atom above the lowest, with another gap and another ranking of the magnetic orders.", "The ground state's moments on uranium are the spins alone, without the orbital moments that spin–orbit coupling brings. The real moments on uranium, and their order, may be quite different, or they may vanish.", "r²SCAN puts the filled 5f levels of uranium too high and the empty ones too low, which can close a gap, and then makes its magnetic order unreliable.", "r²SCAN can give a metal moments that are too large, or that the real one lacks, and can choose the wrong order."], "caution": "The crystal's structure or ground state is in some doubt; see the notes after the results.", "structure": {"cell": {"a": 7.814, "c": 21.868}, "sites": [["K", "3a", 0, 0, 0], ["K", "9e", 0.5, 0, 0], ["Sc", "9d", 0.5, 0, 0.5], ["U", "3b", 0, 0, 0.5], ["S", "6c", 0, 0, 0.2307], ["S", "18h", 0.1595, 0.8405, 0.1007]], "relaxed_in": "r²SCAN", "starting_structure": "a calculated one from the Alexandria database"}, "values": {"filled_shells": {"K 3p": {"electrons_per_atom": 6.0, "centre_eV": -15.36, "lower_mark_eV": -15.6, "upper_mark_eV": -14.9}, "Sc 3d": {"electrons_per_atom": 1.6, "centre_eV": null, "lower_mark_eV": null, "upper_mark_eV": -2.3}, "U 6d": {"electrons_per_atom": 2.2, "centre_eV": null, "lower_mark_eV": null, "upper_mark_eV": -3.5}, "U 5f": {"electrons_per_atom": 3.1, "centre_eV": -0.84, "lower_mark_eV": -3.4, "upper_mark_eV": -0.2}, "S 3p": {"electrons_per_atom": 4.9, "centre_eV": -3.95, "lower_mark_eV": -5.1, "upper_mark_eV": -2.9}}, "states_at_the_fermi_level_per_eV_per_atom": 0.083, "mean_states_per_eV_per_atom_in_ranges_from_the_fermi_level": {"−1.5 to 0 eV": 0.12, "−0.3 to 0 eV": 0.21, "0 to 0.3 eV": 0.16, "0 to 1.5 eV": 0.71}, "shares_at_the_fermi_level_percent": {"U 5f": 43, "Sc 3d": 31, "S 3p": 11, "U 6d": 7, "the rest": 7}, "states_at_the_fermi_level_per_eV_per_atom_of_its_element": {"Sc 3d": 0.14, "U 6d": 0.096, "U 5f": 0.58, "S 3p": 0.018}}, "ground_state": {"method": "r²SCAN", "program": "our DFT code", "energy_above_hull_meV_per_atom": 18, "magnetic_order": "ferromagnetic", "kind_of_order_is_decided_in_this_method": false}, "notes_on_the_results": {"notes": ["Part of Sc 3d lies far down, among the s bands, which pull its lower mark down to −10.0 eV, and can pull its centre too, which comes out at −4.27 eV, so neither is given as a value.", "Part of U 6d lies far down, among the s bands, which pull its lower mark down to −13.7 eV, and can pull its centre too, which comes out at −6.08 eV, so neither is given as a value.", "Within 1.5 eV of the Fermi level the density of states, per eV and atom and averaged over about 0.1 eV, is highest (1.58) at the upper end of that range. Unaveraged, it is under 0.002, as in a gap or a very light band, from about −2.37 to −0.67 eV.", "The remaining notes are on the crystal's structure and ground state.", "The magnetic order is undecided, since the lowest states are too close to rank with confidence.", "The ground state's bands, in r²SCAN, touch or overlap only slightly, and that functional can close a real gap.", "Spin–orbit coupling takes the ground state's density of states at the Fermi level from 0.08 to 0.10 per eV per atom."]}, "run_times": {"this_property": ["Our DFT code, r²SCAN single point with density of states (16 atoms, 6×6×6 k-mesh, 10×10×10 k-mesh for the density of states, spin-polarised): 1.9 min on 16 vCPUs (Intel Xeon)."]}}